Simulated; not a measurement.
{"formula": "Co5In", "space_group": "Cmmm", "property": "magnetic ground state among collinear orders", "method": {"name": "r²SCAN", "program": "dft", "known_error": "On metals of V to Ni other than oxides and halides in our tests, it told rightly whether a magnet has a net moment or is an antiferromagnet in 82 of 96, made strong magnets' net moments 14% too large on average, and gave moments to 13 of 22 that have no magnetic order. Its competing phases and elements may have used any of our builds. Put on one zero, their energies agreed within 0.13 meV per atom in nine of ten, but about one magnetic run in fifty ended in another state."}, "notes": ["The moments are spins alone, and a site's is that within a sphere whose radius is about 0.4 of its atom's shortest bond.", "A label such as Co1 counts that element's sites, in the structure's order.", "Moments that are too large can reverse the polarisation's sign, as they do in iron.", "r²SCAN puts the magnetic metals Cr, Fe and Co too low in energy beside many of their compounds, so one that has been made can seem unstable, most of all where that element is among its competing phases.", "In our tests r²SCAN made most magnetic metals' net moments too large, a few by over half. A weak moment can be several times too large, and even a large one may not be real."], "caution": "Some of these results are doubtful; see the notes after them.", "values": {"magnetic_order": "ferromagnetic", "kind_of_order_is_decided_in_this_method": true, "net_moment_μB_per_formula_unit": 9.38, "magnetisation_T": 1.45, "site_moments_μB": {"Co1": 2.05, "Co2": 1.97, "Co3": 1.95, "In": -0.04}, "spin_polarisation_at_fermi_level_percent": -68, "list_of_orders": [{"order": "parallel spins", "energy_meV_per_magnetic_atom": 0}, {"order": "spins opposed in none of the Co2–Co2 pairs at 2.38 Å, half of the Co2–Co3 pairs at 2.38 Å, none of the Co3–Co3 pairs at 2.41 Å and half of the Co1–Co3 pairs at 2.61 Å", "energy_meV_per_magnetic_atom": 122}, {"order": "spins opposed in half of the Co2–Co2 pairs at 2.38 Å, none of the Co2–Co3 pairs at 2.38 Å, half of the Co3–Co3 pairs at 2.41 Å and none of the Co1–Co3 pairs at 2.61 Å", "energy_meV_per_magnetic_atom": 123}, {"order": "spins opposed in all of the Co2–Co2 pairs at 2.38 Å, half of the Co2–Co3 pairs at 2.38 Å, none of the Co3–Co3 pairs at 2.41 Å and half of the Co1–Co3 pairs at 2.61 Å", "energy_meV_per_magnetic_atom": 186}]}, "structure": {"cell": {"a": 4.058, "b": 9.183, "c": 4.048}, "sites": [["Co", "2a", 0, 0, 0], ["Co", "4i", 0, 0.3172, 0], ["Co", "4j", 0, 0.1799, 0.5], ["In", "2c", 0.5, 0, 0.5]], "relaxed_in": "r²SCAN", "starting_structure": "a calculated one from the Alexandria database"}, "ground_state": {"method": "r²SCAN", "program": "dft", "energy_above_hull_meV_per_atom": 138}, "notes_on_the_results": {"notes": ["By their coarse meshes of k-points, the list's energies can be several meV off.", "The polarisation is averaged over about 0.1 eV, and is negative since it favours the minority spin.", "The crystal's relaxation moved far from the starting structure.", "This is the lowest state found from 33 collinear starts. The list's distances and energies, per Co, are from rougher runs with fewer k-points, on the structure relaxed from parallel spins. With the two compared states relaxed and with the full k-points, the best other state lies 102 meV per Co higher. The list leaves out further states, from +140 up."]}}